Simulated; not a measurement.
{"formula": "KCaHgCl5", "space_group": "C2/c", "property": "orbital make-up of the electronic states", "method": {"name": "r²SCAN+rVV10, with Löwdin's projections of the states", "program": "our DFT code", "known_error": "In our tests on 61 crystals, our DFT code and VASP agreed within 0.05 eV on a centre and 1 point on a share nine times in ten, but another choice of orbitals often changes a share by 10 to 60% of itself, and typically moves a centre by 0.1 eV, or by 0.3 for an early metal's d and 0.7 for a metal's p."}, "notes": ["Our DFT code projects the states on free atoms' orbitals, made orthogonal by Löwdin's method, and our own script averages over energy, so counts and shares are approximate.", "A shell's centre is the mean energy of the middle 80% of its filled states, over all its element's atoms, and its marks are the means around their 10% and 90% points. Its count includes its share of the bonds, so a formally empty shell has one too.", "Energies are from the valence-band top, and states are counted down to −17 eV. A shell may have gaps between its marks, so its centre is a mean and needn't be a level. Weight in a distant band can pull a mark far out, and the centre too.", "The shares of the highest filled and the lowest empty state are means over any states that are degenerate with them. Those within 0.3 eV can differ, since a flatter band nearby can outweigh that state.", "The empty d shell of Ca is projected on for the shares, and not for the counts.", "The d shell of Ca is wide enough to take in part of the neighbours' states, so its weight in the filled states can be too high.", "These states are calculated without spin–orbit coupling, which would split Hg 5d.", "The remaining notes are on the crystal's structure and ground state.", "The gap of a halide in r²SCAN+rVV10 is typically 25 to 35% too narrow, by our tests."], "caution": "Some of these results are doubtful; see the notes after them.", "structure": {"cell": {"a": 8.78, "b": 11.944, "c": 9.754, "beta": 111.78}, "sites": [["K", "4e", 0, 0.3451, 0.25], ["Ca", "4a", 0, 0, 0], ["Hg", "4e", 0, 0.6815, 0.25], ["Cl", "4e", 0, 0.086, 0.25], ["Cl", "8f", 0.1269, 0.2073, 0.6045], ["Cl", "8f", 0.1802, 0.4425, 0.9568]], "relaxed_in": "r²SCAN+rVV10", "starting_structure": "a calculated one from the Alexandria database"}, "values": {"filled_shells": {"K 3p": {"electrons_per_atom": 6.0, "centre_eV": -11.3, "lower_mark_eV": -11.3, "upper_mark_eV": -11.3}, "Hg 5d": {"electrons_per_atom": 10.0, "centre_eV": -4.99, "lower_mark_eV": -5.3, "upper_mark_eV": -2.8}, "Cl 3p": {"electrons_per_atom": 5.7, "centre_eV": -1.14, "lower_mark_eV": -2.9, "upper_mark_eV": -0.3}}, "shares_within_0.3_eV_of_the_valence_band_top_percent": {"Cl 3p": 92, "Hg 5d": 6, "Ca 3d": 1, "the rest": 1}, "shares_within_0.3_eV_of_the_conduction_band_bottom_percent": {"Cl 3p": 26, "Ca 3d": 3, "the rest": 70}, "shares_of_the_highest_filled_state_percent": {"Cl 3p": 93, "Hg 5d": 7, "the rest": 1}, "shares_of_the_lowest_empty_state_percent": {"Cl 3p": 22, "Ca 3d": 4, "the rest": 74}}, "ground_state": {"method": "r²SCAN+rVV10", "program": "our DFT code", "energy_above_hull_meV_per_atom": 52, "magnetic_order": "none"}, "notes_on_the_results": {"notes": ["The highest energy at which K 3p holds most of the states is −11.21 eV, and the next band begins 5.90 eV above that.", "The rest of the states lies in shells that aren't named, such as most elements' outer s, or in no orbital, as between the atoms. At the conduction-band bottom it is so large that the named shells are a poor description. Most metals' empty p shells aren't projected on, so their neighbours' counts and shares take in part of that weight."]}, "run_times": {"this_property": ["Our DFT code, r²SCAN+rVV10 single point with density of states, 2 runs (16 atoms, 48 k-points, 486-point k-mesh for the density of states): 66 to 71 s each on 16 vCPUs (Intel Xeon).", "Of these, the runs added for the analysis of the shells (methods run: r²SCAN+rVV10) used 19 vCPU-minutes.", "Of these, the runs added for the analysis of the band edges (methods run: r²SCAN+rVV10) used 18 vCPU-minutes.", "A calculation may also rest on runs that weren't added for it."]}}